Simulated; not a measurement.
{"formula": "EuS", "space_group": "Fm-3m", "property": "the optical frequencies, with the atoms that move in each", "method": {"name": "lattice dynamics at Γ, starting from the crystal as relaxed in HSE06", "program": "our DFT code", "run_in": "HSE06", "as_run": ["Our DFT code calculated the vibrations at Γ by perturbation theory in HSE06, for the relaxed crystal, in its magnetic order."], "in_general": "The harmonic frequencies at the zone centre of the primitive cell are calculated in the ground state's own method and magnetic order, for a metal or an insulator. They leave out the longitudinal shift, anharmonicity and the rest of the zone, so they can't show that a crystal is stable. Against 15 or more crystals' measurements, r²SCAN's and HSE06's highest frequency was typically 2 or 3% off, more if soft. Our DFT code gives the force constants, or VASP the forces on displaced atoms, from which our own scripts take them. The scripts impose the crystal's symmetry and the acoustic sum rule, and find the modes."}, "structure": {"cell": {"a": 5.974}, "sites": [["Eu", "4a", 0, 0, 0], ["S", "4b", 0.5, 0.5, 0.5]], "relaxed_in": "HSE06", "starting_structure": "a measured one from the Crystallography Open Database"}, "values": {"lowest_optical_vibration_at_Γ_in_cm⁻¹": 169, "highest_vibration_at_Γ_without_the_longitudinal_shift_in_cm⁻¹": 169}, "notes_on_the_results": {"notes": ["Our DFT code calculated the vibrations at Γ by perturbation theory in HSE06, for the relaxed crystal, in its magnetic order.", "Optical vibrations at Γ in cm⁻¹: 169 (×3). Its kinetic energy is 83% S and 17% Eu.", "Each element's frequency in cm⁻¹, if one of its atoms moved in every primitive cell, all in step, with the other atoms held, as a root mean square over sites and directions: Eu 70 and S 153. The root mean square of all the frequencies at Γ, with the three acoustic ones as zero, is 119 cm⁻¹."]}, "run_times": {"this_calculation": ["Our DFT code, HSE06 DFPT Γ-point phonons with their ground state (2 atoms, 9×9×9 k-mesh, spin-polarised): 2.0 min on 32 vCPUs (AMD EPYC)."]}}